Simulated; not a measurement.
{"property": "migration barrier of a dopant or an impurity", "host": "SrTiO3", "host_structure": "tetragonal", "guest": "Hf", "defect": "interstitial Hf", "charge": 3, "unpaired_electrons": 1, "choice_of_charge": "A rough first look in r²SCAN tried the charges +4, +3 and +2. This one was taken as the lowest of those over part of the gap. It needn't be the stable one at a given Fermi level.", "definition": "The highest point of the lowest path that was found on which the guest can travel without end in at least one direction, counted from the defect's lowest form (a form is a relaxed local minimum), at a fixed charge and spin. As for diffusion in equilibrium, the path needn't pass through that form, though a guest that starts there has to get out of it first. The guest may take a host atom's site while that atom stays beside it (within 3.3 Å for the lowest form, unless the path has a lower one, and about 4.7 Å on the way, or 0.3 Å more in the larger cell). It leaves out the energy to form the defect, and any trapping at others.", "method": "Plane-wave PAW DFT in our DFT code, on the host's r²SCAN lattice, with the supercell fixed and all atoms free. Forms were relaxed from many starts and joined by climbing-image elastic bands, in r²SCAN at 420 eV, in 80 sites with one mean-value k-point. The search then went on from its low forms and hops in 270 sites with one mean-value k-point. In all it took 228 relaxations and 193 bands in r²SCAN. r²SCAN's barrier is from single points on the deciding structures, at 520 eV with 2×2×2 k-points. HSE06's adds to each of those the change from r²SCAN to HSE06 in the 80-site cell, where both relaxed the forms and the bands. HSE06 had no search of its own. The number of unpaired electrons was held, and a path on which it changes could be lower. A charged cell has a uniform background, and no correction, which would nearly cancel in a barrier. There is no zero-point, thermal, spin–orbit or added dispersion term.", "known_errors": "Against measured barriers of interstitials, r²SCAN missed 13 in covalent semiconductors, mostly silicon, by 0.11 eV on average (at worst 0.75 too low); 5 of H, Li and He in TiO₂, SnO₂ and In₂O₃ by 0.42 eV on average (at worst 1.15 too low); and 10 loosely measured ones, most in nitrides, by 0.43 eV on average (at worst 1.15 too low). HSE06 did about as well. None was of a halogen or in HfO₂, ZrO₂ or Al₂O₃, and a measured barrier can include trapping or be along a harder direction. The search can miss a lower form or path. A second one, with other random starts and twice the effort, moved 3 of 97 barriers by over 0.1 eV. VASP, on the same structures, came within 0.02 eV of 18 r²SCAN barriers of closed-shell defects in hosts with a gap, on average, and 0.11 at worst.", "migration_barrier_eV": {"r2SCAN": 2.6, "HSE06": 2.76}, "r2SCAN_barrier_is_for_travel": "in all three dimensions, to within about 0.05 eV", "directions": {"about": "These are r²SCAN's as relaxed, and those by extent count from form A. Directions and planes are in the conventional cell, and stand for their equivalents, which together may span more dimensions than one path does. All but the lowest had a lighter search, and so are upper bounds.", "r2SCAN_barriers_by_extent_of_travel_eV": {"along [0 0 1]": 2.6, "in all three dimensions": 2.62}, "if_it_never_rests_on_a_host_site": {"r2SCAN_barrier_eV": 1.77, "from_a_form_whose_r2SCAN_energy_is_eV": 0.83, "which_is": "Hf between the sites. Nearest to the guest are 4 O at 2.06 Å, 4 O at 2.43 to 2.44 Å and 1 Sr at 2.58 Å."}}, "path": {"about": "Structures and energies here are r²SCAN's as relaxed, before the final single points, and energies count from form A. A letter stands for all of a form's copies by symmetry, and a hop may be taken either way. Up to five of the lowest forms are listed, with those on the path. Other atoms than those named may lie well off their sites.", "forms": {"A": {"r2SCAN_energy_eV": 0.0, "is": "Hf on a site of Ti, with a displaced Ti atom 3.3 Å from it. Nearest to the guest are 6 O at 2.01 to 2.09 Å."}, "B": {"r2SCAN_energy_eV": 0.0, "is": "Hf on a site of Ti, with a displaced Ti atom 3.3 Å from it. Nearest to the guest are 6 O at 2.01 to 2.09 Å."}, "C": {"r2SCAN_energy_eV": 0.74, "is": "Hf on a site of Ti, with a displaced Ti atom 2.8 Å from it. Nearest to the guest are 6 O at 1.94 to 2.23 Å."}, "D": {"r2SCAN_energy_eV": 0.83, "is": "Hf between the sites. Nearest to the guest are 4 O at 2.06 Å, 4 O at 2.43 to 2.44 Å and 1 Sr at 2.58 Å."}, "E": {"r2SCAN_energy_eV": 0.91, "is": "Hf between the sites. Nearest to the guest are 4 O at 2.06 Å, 4 O at 2.45 Å and 1 Sr at 2.57 Å."}, "F": {"r2SCAN_energy_eV": 0.98, "is": "Hf between the sites. Nearest to the guest are 6 O at 1.91 to 2.18 Å."}, "G": {"r2SCAN_energy_eV": 0.99, "is": "Hf between the sites. Nearest to the guest are 6 O at 1.90 to 2.17 Å."}}, "hops": [{"hop": 1, "between": ["D", "D"], "largest_moves": "Hf by 1.1 Å, O by 0.9 Å, O by 0.9 Å, O by 0.9 Å, O by 0.9 Å and O by 0.9 Å", "r2SCAN_energies_along_it_eV": [0.83, 0.88, 0.99, 1.81, 2.6, 2.03, 1.2, 0.97, 0.88, 0.83], "is_the_highest": true, "its_moments_or_occupations_change_on_the_way": true}, {"hop": 2, "between": ["D", "F"], "largest_moves": "Hf by 1.8 Å and Sr by 1.4 Å", "r2SCAN_energies_along_it_eV": [0.83, 0.89, 1.02, 1.65, 2.03, 1.61, 1.07, 0.99]}, {"hop": 3, "between": ["E", "F"], "largest_moves": "O by 0.5 Å, O by 0.5 Å, O by 0.5 Å and Hf by 0.4 Å", "r2SCAN_energies_along_it_eV": [0.91, 0.93, 0.94, 0.95, 0.96]}, {"hop": 4, "between": ["G", "E"], "largest_moves": "O by 0.5 Å, O by 0.5 Å, O by 0.5 Å and Hf by 0.4 Å", "r2SCAN_energies_along_it_eV": [0.96, 0.95, 0.94, 0.93, 0.91]}, {"hop": 5, "between": ["G", "D"], "largest_moves": "Hf by 1.8 Å and Sr by 1.4 Å", "r2SCAN_energies_along_it_eV": [0.96, 1.06, 1.66, 2.02, 1.75, 1.14, 0.93, 0.87, 0.83]}], "a_sequence_of_hops_that_repeats": [1, 2, 3, 4, 5], "at_the_highest_saddle": "Nearest to the guest are 4 O at 1.99 to 2.00 Å."}, "r2SCAN_as_relaxed_by_sites_in_the_supercell_eV": {"80": 2.6, "270": 2.6, "80, for the larger cell's form and saddle": 2.6}, "structures": {"about": "The cells are the host's r²SCAN ones. The atoms are those within 4.5 Å of the guest, in Å from it, as r²SCAN relaxed them. The saddle needn't lie beside the lowest form.", "space_group": "I4/mcm (140)", "conventional_cell_ang": [[5.518, 0.0, 0.0], [0.0, 5.518, 0.0], [0.0, 0.0, 7.827]], "supercell_ang": [[-16.554, 0.0, 0.0], [0.0, 16.554, 0.0], [8.277, -8.277, -11.741]], "lowest_form": ["Hf 0.00 0.00 0.00", "O 1.45 1.38 0.16", "O -1.53 1.32 -0.08", "O 0.18 0.04 -2.05", "O -1.12 -1.71 -0.36", "O 1.31 -1.56 0.44", "O -0.29 0.01 2.07", "Ti 0.30 -3.25 -0.44", "Sr 2.79 0.11 -2.02", "Sr 2.80 0.09 2.03", "Sr 0.01 2.85 1.98", "Sr -2.82 0.10 -2.05", "Sr 0.01 2.88 -1.98", "Sr -2.87 0.14 2.02", "Sr -0.08 -2.62 2.37", "Sr -0.15 -2.48 -2.77", "O 2.08 -2.84 -1.62", "Ti -2.80 -2.70 -0.04", "Ti 2.94 -2.65 0.13", "Ti 2.77 2.83 -0.03", "Ti -0.04 0.13 3.97", "Ti -2.77 2.84 -0.04", "Ti 0.00 0.24 -4.02", "O -3.99 -1.25 -0.03", "O -2.71 -2.46 2.03", "O 2.66 2.74 -1.92", "O 1.34 1.44 3.81", "O -1.32 -4.07 0.37", "O 4.09 -1.29 -0.19", "O -1.35 1.52 -3.79", "O -2.64 2.81 2.01", "O 1.40 -1.31 3.91", "O -1.37 4.13 -0.05", "O 1.36 4.16 0.05", "O 4.17 1.46 0.04", "O 1.41 -4.17 0.65", "O -1.55 -1.18 -4.01", "O -2.82 -2.86 -1.97", "O -2.90 2.82 -1.92", "O -4.22 1.50 0.15"], "highest_saddle": ["Hf 0.00 0.00 0.00", "O 1.40 -1.41 0.14", "O 1.40 1.43 0.10", "O -1.41 1.40 -0.18", "O -1.43 -1.40 -0.13", "Sr -0.03 0.00 -2.74", "Sr -0.09 0.01 2.77", "Ti 2.94 0.00 0.08", "Ti -0.05 -2.95 0.08", "Ti -0.05 2.95 0.09", "Ti -2.97 0.00 0.09", "O 2.53 -0.01 -1.99", "O -2.60 0.03 1.95", "O -0.17 2.72 1.95", "O 0.09 -2.71 -1.99", "O -0.17 -2.76 1.96", "O 0.10 2.78 -1.99", "O 2.90 0.03 1.95", "O -2.94 -0.02 -1.99", "Sr 2.72 2.75 -1.92", "Sr 2.72 -2.76 -1.92", "O 4.13 -1.37 -0.12", "O 1.34 -4.15 0.07", "O 4.14 1.37 -0.15", "Sr -2.79 -2.76 -1.93", "Sr -2.79 2.75 -1.94", "Sr 2.72 2.76 2.04", "Sr 2.71 -2.76 2.04", "O 1.32 4.18 0.11", "O -1.42 4.15 -0.09", "O -1.40 -4.16 -0.12", "O -4.16 1.40 0.10", "O -4.19 -1.36 0.13", "O 1.41 -1.42 3.93", "O 1.40 1.43 3.95", "Sr -2.81 -2.76 2.03", "Sr -2.81 2.76 2.04", "O -1.48 1.44 -3.93", "O -1.48 -1.41 -3.97"]}, "warnings_in_any_run_including_those_set_aside": {"cutoff_below_recommended": "The cutoff of 420 eV is below the recommended 500 eV.", "changed_orbitals": "An atom's p, d or f electrons moved to other orbitals or atoms between two SCF runs.", "lost_moment": "At the first end point and image 4 and the last end point: An atom or the cell lost its initial magnetic moment.", "changed_spin": "The magnetic moment of an atom or the cell changed by 0.1 Bohr magnetons between two SCF runs.", "neb_electronic_states": "The barrier may be based on energies from two different electronic states.", "barrier_in_doubt": "The path is highest at an end point, so it has no barrier, to the accuracy of force_tolerance.", "neb_end_point": "The last end point is at least 0.067 eV higher than another geometry on the same side of the energy maximum, so the barrier from this end point is underestimated.", "gap_may_close": "At image 4: The band gap may be spurious or overestimated because this calculation uses exact exchange with too few k-points."}, "run_times": ["a first look at one charge, with several r²SCAN relaxations side by side, in our DFT code (81 atoms): 634 s on 16 vCPUs (AMD EPYC).", "a stretch of the search, which is many r²SCAN relaxations and elastic bands, in our DFT code, 8 runs (81 atoms): 1,842 to 8,250 s each on 16 vCPUs (AMD EPYC).", "r²SCAN single point, in our DFT code, 2 runs (81 atoms): 20 to 21 s each on 16 vCPUs (AMD EPYC).", "a stretch of the search, which is many r²SCAN relaxations and elastic bands, in our DFT code, 5 runs (271 atoms): 3,158 to 10,344 s each on 32 vCPUs (AMD EPYC).", "r²SCAN single point, at the higher cutoff and on the finer mesh, in our DFT code, 3 runs (271 atoms): 690 to 794 s each on 16 vCPUs (AMD EPYC).", "r²SCAN single point, at the higher cutoff and on the finer mesh, in our DFT code (271 atoms): 471 s on 32 vCPUs (AMD EPYC).", "relaxations in r²SCAN and then in HSE06, in our DFT code (81 atoms): 436 s on 16 vCPUs (AMD EPYC).", "elastic bands in r²SCAN and then in HSE06, with their ends' relaxations, in our DFT code, 2 runs (81 atoms): 2,691 to 3,472 s each on 16 vCPUs (AMD EPYC).", "HSE06 single point, in our DFT code (81 atoms): 110 s on 16 vCPUs (AMD EPYC)."]}